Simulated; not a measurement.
{"property": "how strain changes a hop's barrier", "host": "zinc-blende GaAs", "formula": "GaAs", "defect": "an interstitial Si", "symbol": "Si_i", "method": "Plane-wave PAW DFT, in a supercell of 256 sites with one k-point away from Γ, Gaussian smearing of 0.01 eV and no symmetry, at 0 K and without vibrations, dispersion or spin–orbit coupling. The starts are the lowest form and the highest saddle of the lowest path for long-range travel that a search with elastic bands had found in r²SCAN, without strain and with an older build. r²SCAN relaxed the atoms to 0.005 eV/Å without strain, and to 0.01 at each strain of the series. The saddle, to twice those forces, came from a minimum-mode search that tested its curvature and order once but not its ends, and was mostly followed by relaxations across that mode and our own Newton steps along it. HSE06 and PBEsol each moved the atoms again, without strain. Each method has its own lattice and elastic constants, and its cutoff's middle is 450 eV in r²SCAN, 390 eV in HSE06 and 390 eV in PBEsol. Each relaxed cell was searched for lower electronic states. A strained one starts from the unstrained structure and magnetic order, so another form may come lower under strain. Dipoles come from the stress less the perfect supercell's, averaged over the defect's own symmetry.", "known_error": "This kind missed its check against measurements. The main methods missed five measured migration volumes, all small, by 93% of their mean size on average. Only one was in a host with a gap, germanium, where r²SCAN has the right sign but over twice the size. No saddle's anisotropy was checked. A migration volume can depend on the supercell's size, mostly in oxides and Ge. In r²SCAN a larger supercell changed 13 of 77 migration volumes by over 10% and 0.5 Å³, with a median of 19% among those. Ten of them were among the 32 in oxides, and two among the five in Ge.", "definitions": "Strain and stress are positive in tension. The conventional cell's a lies along x and its b in the plane of x and y, and tensors are listed as xx, yy, zz, yz, xz and xy. The elastic dipole is minus the formation energy's slope in the strain, with the atoms' chemical potentials fixed. The relaxation volume is that energy's slope in the pressure, where 1 Å³ is 6.24 meV/GPa. It's the crystal's change of volume at a fixed number of sites. An atom's listed neighbours are only its nearest, and may leave out bonds that are over about a tenth longer. The barrier is the saddle's energy over the lowest form's, which needn't lie beside it, and leaves out the defect's formation. The migration dipole is the saddle's less the mean over the lowest form's orientations, and a positive migration volume means that pressure raises the barrier. Under biaxial strain the crystal is a film on the named plane with a free face, and under uniaxial stress a bar along the named direction with free sides, both by linear elasticity. Slopes are for the printed orientation under each equivalent plane or direction. The series takes at each sign the one that lowers the energy most, as if the defect could turn, and does so for the form and the saddle separately, so it gives the easiest copy of this hop, which needn't be enough for long-range travel. The barrier's slopes hold only while a strain splits the lowest form's orientations by less than kT.", "notes": ["In its lowest form the added Si has taken a site of As, and the lattice nearby has made room for the As that it ousted.", "Another form lay within 0.15 eV of the lowest, and could fall below it under strain.", "This charge needn't be the stable one at a given Fermi level.", "The series has no value for the saddle at a biaxial strain of -2%, since its run didn't finish."], "host_crystal": {"space_group": "F-43m", "a_b_c_Å": {"r²SCAN": [5.668, 5.668, 5.668], "HSE06": [5.684, 5.684, 5.684], "PBEsol": [5.659, 5.659, 5.659]}, "volume_per_atom_Å3": {"r²SCAN": 22.76, "HSE06": 22.95, "PBEsol": 22.66}, "bulk_modulus_GPa": {"r²SCAN": 72, "HSE06": 72, "PBEsol": 69}, "elastic_constants_in_r²SCAN_GPa": {"C11": 117, "C12": 50, "C44": 60}, "band_gap_eV": {"r²SCAN": 0.96, "HSE06": 1.28, "PBEsol": 0.43}, "gap_under_pressure_meV_per_GPa": {"r²SCAN": 110.7, "HSE06": 117.0, "PBEsol": 107.0}}, "lowest_form": {"charge": 0, "net_spin_μB": 0, "structure_in_r²SCAN": {"point_group_within_0.04_Å": "1", "in_words": "One Si has 3 Ga at 2.35 to 2.43 Å and 1 As at 2.37 Å, and lies 0.26 Å from a site of As, which in the perfect crystal has 4 neighbours at a mean 2.45 Å. One Ga has 3 As at 2.29 to 2.37 Å, and lies 0.93 Å from a site of Ga, which in the perfect crystal has 4 neighbours at a mean 2.45 Å. One As lies between the sites, with 1 Ga at 2.29 Å, 1 Si at 2.37 Å and 1 As at 2.40 Å. The host's other largest moves are As by 0.52 Å and As by 0.44 Å.", "nearest_atoms_Å": ["Si 0.74 1.01 -1.21", "Ga -0.60 -1.58 0.27", "As -0.15 0.56 0.94", "As -2.21 -2.29 -1.28", "Ga -0.71 2.25 -2.59", "As 0.94 -2.52 1.80", "Ga 2.22 2.30 0.17", "As -2.32 1.13 1.81", "Ga 2.01 -0.66 -2.43"]}, "Bader_charges_and_volumes_in_r²SCAN": "Si +0.08 e and 22.0 Å³; Ga +0.66 e and 18.4 Å³; As -0.61 e and 24.4 Å³; the perfect host's As -0.77 e and 28.9 Å³; the perfect host's Ga +0.77 e and 16.6 Å³", "elastic_dipole_eV": {"r²SCAN": [9.3, 19.6, 8.0, 1.0, 0.8, -2.4], "HSE06": [8.9, 19.2, 7.6, 1.0, 0.8, -2.4], "PBEsol": [8.2, 17.0, 6.9, 1.5, 0.8, -2.6]}, "relaxation_volume_Å3": {"r²SCAN": 27.2, "HSE06": 26.5, "PBEsol": 24.8}}, "saddle": {"charge": 0, "net_spin_μB": 0, "structure_in_r²SCAN": {"point_group_within_0.04_Å": "m", "in_words": "One Si lies between the sites, with 2 As at 2.35 Å, 2 Ga at 2.52 to 2.53 Å, 1 As at 2.58 Å and 2 Ga at 2.76 Å. The host's other largest moves are Ga by 1.05 Å, Ga by 0.41 Å, Ga by 0.32 Å and Ga by 0.32 Å.", "nearest_atoms_Å": ["Si 0.00 0.00 0.00", "As 0.76 -0.36 -2.19", "As -2.19 -0.36 0.76", "Ga 1.51 -1.33 1.51", "Ga -0.75 -2.29 -0.75", "As 0.73 2.37 0.73", "Ga 2.39 1.11 -0.80", "Ga -0.80 1.11 2.39"]}, "Bader_charges_and_volumes_in_r²SCAN": "Si +0.33 e and 15.7 Å³", "elastic_dipole_eV": {"r²SCAN": [9.8, 13.9, 9.8, 0.3, -0.3, 0.3], "HSE06": [9.3, 13.8, 9.3, 0.4, -0.4, 0.4], "PBEsol": [8.5, 12.4, 8.5, 0.8, -0.4, 0.8]}, "relaxation_volume_Å3": {"r²SCAN": 24.7, "HSE06": 24.1, "PBEsol": 22.7}}, "hop": {"largest_moves_between_its_ends": "Si by (0.1, 1.1, 0.1) Å", "barrier_eV": {"r²SCAN": 0.75, "HSE06": 0.77, "PBEsol": 0.46}, "migration_dipole_eV": {"r²SCAN": [-2.5, 1.6, -2.5, 0.3, -0.3, 0.3], "HSE06": [-2.6, 1.9, -2.6, 0.4, -0.4, 0.4], "PBEsol": [-2.2, 1.7, -2.2, 0.8, -0.4, 0.8]}, "migration_volume_Å3": {"r²SCAN": -2.5, "HSE06": -2.4, "PBEsol": -2.1}, "slopes_of_the_barrier": {"meV_per_%_of_biaxial_strain": {"(0 0 1), (1 0 0)": {"r²SCAN": -13, "HSE06": -15, "PBEsol": -15}, "(0 1 0)": {"r²SCAN": 64, "HSE06": 68, "PBEsol": 60}}, "meV_per_%_of_strain_under_uniaxial_stress": {"[1 1 0], [0 1 1]": {"r²SCAN": -9, "HSE06": -11, "PBEsol": -15}, "[1 -1 0], [0 1 -1]": {"r²SCAN": -3, "HSE06": -4, "PBEsol": 1}, "[1 0 -1]": {"r²SCAN": 28, "HSE06": 29, "PBEsol": 25}, "[1 0 1]": {"r²SCAN": 35, "HSE06": 38, "PBEsol": 33}}}, "classical_rates_with_an_assumed_prefactor_of_1e13_per_s": {"at_400_°C": {"log10_of_hops_per_s": {"r²SCAN": 7.4, "HSE06": 7.3, "PBEsol": 9.5}, "factor_at_1_GPa_of_pressure": {"r²SCAN": 1.3, "HSE06": 1.3, "PBEsol": 1.3}, "range_of_the_methods_in_decades": 2.3}}}, "agreement_of_the_methods": "Each of the defect's volumes and slopes has 3 methods. Of the 8 that aren't close to zero, they agree on every sign, and their range is a median 13% of the largest size.", "series_in_r²SCAN": {"hydrostatic_pressure": {"volume_change_%": [-1.5, 0.0, 1.5], "pressure_GPa": [1.13, 0.0, -1.05], "lowest_form": {"change_in_formation_energy_meV": [187, 0, -182], "mean_distance_from_Si_to_its_3_nearest_Ga_Å": [2.38, 2.39, 2.4]}, "saddle": {"change_in_formation_energy_meV": [168, 0, -167], "mean_distance_from_Si_to_its_3_nearest_As_Å": [2.418, 2.427, 2.436]}, "barrier_eV": [0.733, 0.751, 0.767]}, "biaxial_strain_on_(0 0 1)_unless_another_is_named": {"strain_%": [-2.0, -1.0, 0.0, 1.0, 2.0], "stress_GPa": [-2.68, -1.29, 0.0, 1.2, 2.31], "volume_change_per_unit_strain": 1.15, "lowest_form": {"plane": ["(0 1 0)", "(0 1 0)", null, "(0 0 1)", "(0 0 1)"], "change_in_formation_energy_meV": [3, 3, 0, -220, -438], "mean_distance_from_Si_to_its_3_nearest_Ga_Å": [2.371, 2.38, 2.39, 2.397, 2.404]}, "saddle": {"plane": [null, "(0 1 0)", null, "(0 0 1)", "(0 0 1)"], "change_in_formation_energy_meV": [null, 78, 0, -155, -312], "mean_distance_from_Si_to_its_3_nearest_As_Å": [null, 2.419, 2.427, 2.432, 2.438]}, "barrier_eV": [null, 0.827, 0.751, 0.817, 0.878]}, "uniaxial_stress_along_[1 1 0]_unless_another_is_named": {"strain_%": [-1.0, 0.0, 1.0], "stress_GPa": [-1.26, 0.0, 1.19], "volume_change_per_unit_strain": 0.56, "lowest_form": {"direction": ["[1 0 -1]", null, "[1 -1 0]"], "change_in_formation_energy_meV": [-8, 0, -136], "mean_distance_from_Si_to_its_3_nearest_Ga_Å": [2.387, 2.39, 2.398]}, "saddle": {"direction": ["[1 0 1]", null, "[1 1 0]"], "change_in_formation_energy_meV": [31, 0, -82], "mean_distance_from_Si_to_its_3_nearest_As_Å": [2.424, 2.427, 2.436]}, "barrier_eV": [0.791, 0.751, 0.805]}}, "run_times": ["r²SCAN relaxation and search for lower states of the perfect supercell, in the DFT code (256 atoms): 281 s on 32 vCPUs (AMD EPYC).", "r²SCAN relaxation and search for lower states, in the DFT code (257 atoms): 728 s on 32 vCPUs (Intel Xeon).", "r²SCAN relaxations and searches for lower states under strain of the perfect supercell, in the DFT code, 7 runs (256 atoms): 473 to 864 s each on 32 vCPUs (AMD EPYC, Intel Xeon).", "r²SCAN relaxations and searches for lower states under strain, in the DFT code (257 atoms): 5,530 s on 32 vCPUs (AMD EPYC 9755).", "r²SCAN saddle search and search for lower states, in the DFT code (257 atoms): 3,668 s on 32 vCPUs (AMD EPYC 9755).", "r²SCAN saddle searches and searches for lower states under strain, in the DFT code (257 atoms): 6,355 s on 32 vCPUs (Intel Xeon).", "HSE06 relaxation and search for lower states of the perfect supercell, in the DFT code (256 atoms): 90 s on one H200.", "HSE06 relaxation and search for lower states, in the DFT code (257 atoms): 109 s on one H100.", "HSE06 saddle search and search for lower states, in the DFT code (257 atoms): 125 s on one H100.", "PBEsol relaxation and search for lower states of the perfect supercell, in the DFT code (256 atoms): 171 s on 32 vCPUs (AMD EPYC).", "PBEsol relaxation and search for lower states, in the DFT code (257 atoms): 454 s on 32 vCPUs (AMD EPYC 9755).", "PBEsol saddle search and search for lower states, in the DFT code (257 atoms): 656 s on 32 vCPUs (AMD EPYC 9755)."]}